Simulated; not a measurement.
{"formula": "Hf2AuAl2", "space_group": "P4/mbm", "property": "optical response and colour of a metal", "method": {"name": "r²SCAN", "program": "dft", "known_error": "In our tests on 21 metals, its reflectance near 633 nm missed the measured one by 4 percentage points in the median, but by 19 to 28 in copper, TiN and AuAl₂, and in an earlier test by 38 in VN."}, "notes": ["The spectrum is that of independent particles, without local fields or spin–orbit coupling. The free electrons' damping isn't calculated, but taken as 0.1 eV. The transitions between bands are smeared by 0.1 eV, and their lifetimes, which would smooth peaks and dips, are left out.", "A reflectance is a flat surface's at normal incidence, and the colour is that of its mirror reflection in daylight. They and ε are means over polarisations. The film is free-standing and has that mean ε, and the sunlight is AM1.5G. The sphere is far smaller than the wavelength, and a value for a range is a mean over photon energy.", "r²SCAN puts the filled d bands of Au too high, so any transitions from them begin too low, in a true metal by some tenths of an eV.", "The lowest plasmon is taken as the first energy at which ε₁ rises through zero with an ε₂ under 2, or under 5 if that zero is sharp. The strongest peak of energy loss can lie far higher. Over 8 eV ε₁ often grazes zero, so the plasmon can be many eV wide, and another zero could have counted. Its energy hasn't been tested against measurement."], "structure": {"cell": {"a": 6.527, "c": 4.281}, "sites": [["Hf", "4g", 0.163, 0.663, 0], ["Au", "2b", 0, 0, 0.5], ["Al", "4h", 0.3625, 0.8625, 0.5]], "relaxed_in": "r²SCAN", "starting_structure": "a calculated one from the Alexandria database"}, "values": {"unscreened_plasma_energy_of_free_electrons_eV": 2.72, "least_unscreened_plasma_energy_over_polarisations_eV": 1.94, "polarisation_of_plasmon_and_onset": "along c", "lowest_plasmon_eV": 14.44, "interband_onset_eV": null, "reflectance_percent": {"450 nm": 49, "550 nm": 49, "633 nm": 50, "650 nm": 50}, "permittivity_at_633_nm": {"ε1": 9.8, "ε2": 22}, "interband_ε2": {"0.5 eV": 9.2, "0.75 eV": 30, "1 eV": 27, "1.25 eV": 19, "1.5 eV": 21, "2 eV": 22, "3 eV": 17, "5 eV": 10}, "colour_CIELAB": {"L*": 76, "a*": 0, "b*": 0, "C*": 0}, "sunlight_absorbed_by_an_opaque_piece_percent": 49, "daylight_through_a_10_nm_film_percent": 21, "width_of_hyperbolic_range_eV": 0.17, "absorption_of_a_small_sphere_in_water_um2_per_um3": {"400 to 700 nm": 11, "700 to 1350 nm": 4.3}, "mean_interband_ε2_from_800_to_2500_nm": 22}, "ground_state": {"method": "r²SCAN", "program": "dft", "energy_above_hull_meV_per_atom": 14, "magnetic_order": "none"}, "notes_on_the_results": {"notes": ["The free electrons' plasma energy is 2.72 eV (1.9 across c and 3.8 along c). The plasmon is given for light polarised along c, where the crystal conducts best. That polarisation's ε₁ first rises through zero at 0.66 eV, but with an ε₂ of 17 that is too damped to count as a plasmon. The lowest zero that is sharp, or has little loss, is the plasmon at 14.44 eV.", "Up to 8 eV, the mean ε₂ of the transitions between bands has local peaks of 29 at 0.8 eV and 23 at 1.7 eV. For light polarised along c, the ε₂ of the transitions between bands is already over 1 at 0.3 eV, the lowest energy that is looked at, so no onset is given. A clear window, in which it stays under 1 just above the plasmon, is looked for only where the plasmon lies under 5 eV.", "At 633 nm, by axis, ε is 13 + 26i across c and 4.0 + 13i along c. Depending on the polarisation, it reflects 53% across c and 42% along c, a contrast of 12 points by the unrounded values.", "The absorption of a small sphere of it in water has no strong, clear peak between 0.5 and 5 eV, but rises to 42 μm² per μm³ by 5 eV. The sphere's plasmon needs ε₁ near −3.5 and a small ε₂.", "From 0.37 eV to 0.54 eV the crystal is hyperbolic: ε₁ is negative for one polarisation and positive for another, and in both larger in size than ε₂. The loss matters least at 0.44 eV, where ε is 26 + 13i across c and −41 + 22i along c. Its lower end is set by the positive ε₁, and just beyond it ε is 14 + 15i across c. Its upper end is set by the negative ε₁, and just beyond it ε is −15 + 16i along c."]}, "run_times": {"this_property": ["r²SCAN single point with independent-particle optics (10 atoms, 320 k-points, 80-point k-mesh for the optics, 154 bands, k·p interpolation between the k-points): 2.2 min on 4 vCPUs (Intel Xeon)."]}}